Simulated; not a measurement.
{"material": "amorphous Y₇₃Si₁₅Zr₁₂ oxynitride with 27% N", "family": "amorphous high-κ oxides", "design": {"base": "Y", "second": "Zr", "second_percent": 12, "third": "Si", "third_percent": 15, "fourth": null, "fourth_percent": 0, "nitrogen": 27}, "nominal_atomic_percent": {"N": 15.94, "O": 43.09, "Si": 6.15, "Y": 29.91, "Zr": 4.92}, "method": "One cell of this glass, which learned potentials quenched from the melt and DFT then relaxed. One cell's values scatter about the glass's. Springs kept the hot anions from pairing. So fast a quench leaves more disorder than a real glass has, and the composition may really crystallise or unmix. VASP then calculated the cells in r²SCAN+rVV10 at one k-point, without spin. A cell counts as relaxed if no force is over 0.15 eV/Å. A learned potential proposes how the ions follow a strain or a field, and directions in which it slides are pinned. That can leave one cell's modulus a fifth too high. The moduli are Voigt's averages, an upper bound. Neighbours are counted within 1.32 times the cation's usual distance to its three nearest anions, and their means are over the cations. The mean bond length averages each kind of bond's median. The formation energy is from the elements' crystals and molecules, whose runs had their own cutoff and k-meshes, with no correction. The electrons' responses are plain r²SCAN's. The spectrum is of independent electrons on a finer mesh, with the empty bands raised by HSE06's shift. Tauc's line is fitted where α is 30,000 to 200,000 per cm, and no gap is given where it ends well below the cells' lowest transitions. The index is at 633 nm, from ε∞ in a finite field, with that spectrum's dispersion.", "check_against_measurements": {"summary": "Against measurements on dense films and bulk glasses of oxides and oxynitrides, this method's mean error, and its root-mean-square error in a change, were: density 1% low and 5% (45 cases); Young's modulus 18% low and 21% (29 cases); index 1% high and 3% (34 cases); dielectric constant κ 3% low and 37% (76 cases); Tauc gap 13% low and 23% (31 cases, and 1 with no value). Over amorphous materials of all sorts, they were 1% high and 2% for 50 bond lengths, and 1% high and 13% for 53 coordination numbers. No formation energy or thermal conductivity was compared.", "properties": {"density": {"bar": "met", "least_change_taken_as_resolved": "12%"}, "Young's modulus": {"bar": "missed, with an error in a change of 21% (23% among films), against a bar of 11% and 64% for predicting no change", "least_change_taken_as_resolved": "26%"}, "refractive index": {"bar": "missed, with an error in a change of 4.1% among films, against a bar of 3.5% and 19% for predicting no change", "least_change_taken_as_resolved": "7%"}, "dielectric constant κ": {"bar": "missed, with an error in a change of 37% (45% among films), against a bar of 15% and 90% for predicting no change", "least_change_taken_as_resolved": "57%"}, "Tauc gap": {"bar": "missed, with an error in a change of 23%, against a bar of 9% and 39% for predicting no change", "least_change_taken_as_resolved": "26%"}, "mean bond length": {"bar": "missed, with an error in a change of 2.7% among films, against a bar of 2% and 22% for predicting no change", "least_change_taken_as_resolved": "4%"}, "mean coordination number": {"bar": "missed, with an error in a change of 13% (15% among films), against a bar of 10% and 69% for predicting no change", "least_change_taken_as_resolved": "17%"}}}, "atoms_in_the_cell": {"N": 16, "O": 43, "Si": 6, "Y": 30, "Zr": 5}, "density_g_per_cm3": 4.873, "youngs_modulus_gpa": 123.857, "mean_coordination": 5.707, "mean_bond_length_angstrom": 2.23, "formation_energy_ev_per_atom": -3.095, "static_dielectric_constant": 18.574, "refractive_index": 2.132, "tauc_gap_ev": 3.679, "bulk_modulus_gpa": 107.327, "shear_modulus_gpa": 47.358, "electronic_dielectric_constant": 4.338, "hse06_gap_between_levels_at_gamma_ev": 3.549, "failures": [], "structure_from_the_learned_potential": {"cubic_cell_side_angstrom": 11.274, "positions_angstrom": {"N": [[10.719, 9.524, 2.826], [9.867, 7.917, 5.511], [4.894, 6.431, 5.411], [2.369, 6.485, 10.712], [2.299, 5.642, 5.93], [2.573, 0.486, 3.938], [5.924, 6.833, 9.686], [10.564, 7.281, 1.075], [0.236, 1.663, 9.686], [6.529, 2.323, 2.306], [4.254, 8.829, 0.413], [7.515, 7.641, 0.833], [2.595, 8.433, 5.953], [1.38, 7.277, 2.878], [8.565, 3.03, 4.568], [9.333, 5.842, 3.256]], "O": [[0.99, 3.682, 0.77], [0.1, 1.007, 1.097], [2.667, 0.414, 9.064], [3.243, 3.496, 9.158], [10.038, 4.552, 10.433], [9.345, 7.418, 9.716], [3.854, 5.738, 1.683], [5.333, 1.633, 9.305], [7.943, 10.427, 8.192], [1.415, 4.275, 3.545], [5.245, 9.763, 9.05], [1.337, 9.014, 0.843], [6.446, 1.301, 5.924], [3.428, 3.122, 2.22], [8.108, 5.109, 6.957], [9.151, 2.522, 7.986], [5.446, 10.872, 3.363], [8.916, 1.444, 11.018], [5.625, 9.637, 6.032], [7.957, 10.084, 2.427], [11.246, 2.055, 4.322], [8.732, 10.87, 5.284], [5.964, 5.555, 3.17], [7.24, 7.509, 4.405], [10.436, 10.172, 10.422], [3.669, 0.18, 6.367], [1.913, 9.192, 9.353], [5.939, 0.207, 0.571], [10.721, 5.208, 5.951], [0.801, 3.867, 7.89], [3.86, 6.731, 7.771], [5.736, 3.904, 8.029], [10.017, 3.278, 2.198], [3.25, 2.833, 5.274], [7.644, 4.687, 0.575], [9.449, 0.903, 3.089], [5.18, 3.801, 10.754], [11.041, 10.31, 7.242], [7.728, 7.764, 7.579], [4.883, 8.067, 3.209], [0.246, 6.82, 8.269], [2.944, 0.764, 0.709], [1.506, 1.425, 6.532]], "Si": [[5.736, 6.924, 4.048], [4.913, 3.219, 9.228], [3.436, 6.907, 6.161], [0.353, 8.367, 2.026], [2.829, 1.256, 5.414], [9.801, 2.419, 3.61]], "Y": [[3.999, 9.832, 4.637], [9.574, 10.944, 1.22], [6.895, 2.272, 0.19], [10.684, 10.886, 4.667], [6.155, 6.116, 7.619], [4.528, 1.225, 2.272], [10.0, 8.342, 7.693], [4.348, 11.097, 10.534], [3.965, 8.009, 9.587], [1.218, 11.065, 10.858], [0.407, 7.854, 10.336], [3.625, 4.648, 3.858], [7.252, 8.606, 9.59], [7.654, 9.152, 5.918], [2.041, 5.591, 8.34], [0.026, 5.296, 2.24], [1.478, 2.046, 2.492], [5.692, 11.274, 7.439], [7.561, 2.96, 6.597], [6.016, 9.443, 1.731], [7.327, 0.767, 3.92], [9.986, 4.591, 8.205], [9.636, 0.437, 8.79], [5.879, 6.039, 0.469], [1.947, 10.162, 7.438], [0.824, 7.173, 5.1], [7.676, 4.208, 2.775], [3.02, 4.272, 0.312], [1.002, 3.706, 5.614], [8.889, 8.074, 2.798]], "Zr": [[8.965, 6.348, 0.099], [9.058, 6.026, 5.242], [10.61, 2.692, 11.235], [1.738, 2.105, 8.5], [2.959, 7.527, 1.29]]}}, "structure_relaxed_by_dft": {"cubic_cell_side_angstrom": 11.273, "positions_angstrom": {"N": [[10.732, 9.514, 2.842], [9.877, 7.951, 5.516], [4.892, 6.452, 5.418], [2.378, 6.483, 10.704], [2.298, 5.647, 5.912], [2.58, 0.482, 3.944], [5.92, 6.82, 9.691], [10.55, 7.282, 1.083], [0.235, 1.654, 9.688], [6.539, 2.32, 2.307], [4.217, 8.869, 0.423], [7.5, 7.648, 0.821], [2.576, 8.441, 5.935], [1.39, 7.256, 2.86], [8.559, 2.981, 4.559], [9.334, 5.846, 3.28]], "O": [[0.998, 3.667, 0.77], [0.099, 0.999, 1.098], [2.666, 0.412, 9.065], [3.245, 3.483, 9.158], [10.051, 4.561, 10.434], [9.34, 7.408, 9.705], [3.875, 5.737, 1.674], [5.342, 1.625, 9.29], [7.96, 10.39, 8.181], [1.406, 4.279, 3.535], [5.261, 9.754, 9.069], [1.327, 9.01, 0.84], [6.436, 1.294, 5.929], [3.434, 3.136, 2.231], [8.095, 5.103, 6.93], [9.14, 2.53, 7.992], [5.448, 10.87, 3.358], [8.919, 1.438, 11.02], [5.612, 9.627, 6.046], [7.953, 10.084, 2.434], [11.252, 2.057, 4.318], [8.733, 10.868, 5.299], [5.984, 5.551, 3.19], [7.245, 7.52, 4.417], [10.423, 10.169, 10.405], [3.679, 0.191, 6.374], [1.914, 9.184, 9.345], [5.935, 0.219, 0.566], [10.704, 5.212, 5.949], [0.799, 3.871, 7.888], [3.842, 6.764, 7.768], [5.728, 3.908, 8.017], [10.009, 3.268, 2.193], [3.243, 2.837, 5.264], [7.659, 4.682, 0.586], [9.461, 0.878, 3.089], [5.192, 3.792, 10.748], [11.049, 10.339, 7.25], [7.724, 7.74, 7.574], [4.893, 8.065, 3.202], [0.243, 6.823, 8.268], [2.938, 0.799, 0.71], [1.506, 1.42, 6.532]], "Si": [[5.741, 6.928, 4.056], [4.913, 3.212, 9.221], [3.425, 6.924, 6.152], [0.355, 8.355, 2.033], [2.825, 1.256, 5.419], [9.805, 2.398, 3.603]], "Y": [[3.996, 9.838, 4.63], [9.577, 10.945, 1.217], [6.899, 2.269, 0.186], [10.691, 10.871, 4.687], [6.133, 6.113, 7.606], [4.538, 1.24, 2.279], [10.005, 8.367, 7.704], [4.337, 11.1, 10.538], [3.974, 8.013, 9.598], [1.214, 11.06, 10.856], [0.413, 7.845, 10.34], [3.611, 4.663, 3.856], [7.256, 8.596, 9.586], [7.645, 9.162, 5.94], [2.04, 5.593, 8.346], [0.013, 5.282, 2.223], [1.491, 2.033, 2.491], [5.687, 0.004, 7.448], [7.57, 2.951, 6.583], [6.013, 9.451, 1.72], [7.337, 0.753, 3.924], [9.982, 4.606, 8.202], [9.639, 0.438, 8.787], [5.885, 6.005, 0.472], [1.956, 10.165, 7.437], [0.812, 7.176, 5.081], [7.691, 4.198, 2.786], [3.024, 4.257, 0.311], [0.991, 3.712, 5.609], [8.889, 8.081, 2.797]], "Zr": [[8.959, 6.357, 0.09], [9.041, 6.07, 5.26], [10.609, 2.693, 11.239], [1.734, 2.103, 8.494], [2.963, 7.523, 1.294]]}}, "run_times": ["melt and quench on the learned potential PET-MAD-S 1.6 (with VASP's single points, to correct its pressure), 6 runs (100 to 103 atoms): 5,520 to 8,518 s each on 4 vCPUs (AMD EPYC).", "r²SCAN+rVV10 relaxation in VASP, 6 runs (100 to 103 atoms): 313 to 604 s each on 16 vCPUs (AMD EPYC, Intel Xeon).", "r²SCAN response to a field in VASP, 4 runs (100 atoms): 1,880 to 3,879 s each on 16 vCPUs (AMD EPYC).", "r²SCAN+rVV10 force constants in VASP, 4 runs (100 atoms): 503 to 810 s each on 16 vCPUs (AMD EPYC, Intel Xeon).", "r²SCAN+rVV10 elastic constants in VASP, 6 runs (100 to 103 atoms): 657 to 1,345 s each on 16 vCPUs (AMD EPYC, Intel Xeon).", "HSE06 levels in VASP, 4 runs (100 atoms): 234 to 467 s each on 16 vCPUs (AMD EPYC, Intel Xeon).", "r²SCAN optical spectrum in VASP, 4 runs (100 atoms): 674 to 1,181 s each on 16 vCPUs (AMD EPYC)."]}